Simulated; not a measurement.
{"formula": "AgHg2O2(NO3)", "space_group": "Pnma", "property": "relaxed structure and formation energy", "method": {"name": "r²SCAN+rVV10", "program": "dft", "known_error": "On layered crystals in our tests, it missed measured formation enthalpies by 0.08 eV per atom and volumes by 1.9% on average. Its competing phases and elements may have used any of our builds. Put on one zero, their energies agreed within 0.13 meV per atom in nine of ten, but about one magnetic run in fifty ended in another state."}, "notes": ["The values with spin–orbit coupling rest on a further run, with no atom moved. All the others leave it out.", "The hull is built from a list of measured and predicted phases of these elements, in the same method. Most of those were relaxed by a learned potential and then loosely by DFT, which in a few left the potential's cell as it was.", "In our tests the cohesive energies of 22 transition metals missed by 0.4 eV per atom on average, and a compound carries its elements' errors in proportion.", "A label such as O1 counts that element's sites, in the structure's order.", "The formation energy is relative to fcc Ag, solid Hg, N₂ molecules and O₂ molecules.", "Our list of phases has no other structure of this formula, so none was compared.", "r²SCAN+rVV10 puts Cu's and Ag's filled d levels too high, so such a compound's gap is typically 0.8 to 1.5 eV too narrow, and can close."], "values": {"formation_energy_eV_per_atom": -0.403, "energy_above_hull_meV_per_atom": 0, "cohesive_energy_eV_per_atom": 3.04, "band_gap_eV": 0.85, "gap_is_direct": false, "least_direct_gap_eV": 0.89, "density_g_per_cm3": 7.94, "volume_Å3_per_atom": 14.01, "magnetic_order": "none", "formation_energy_with_spin_orbit_eV_per_atom": -0.402, "band_gap_with_spin_orbit_eV": 0.86, "least_direct_gap_with_spin_orbit_eV": 0.89, "dimensions_of_bonding": 2, "is_polar": false, "nearest_neighbours_Å": {"N–O": 1.25, "Hg–O": 2.03, "Ag–O": 2.22}, "neighbours": {"Ag": "5 O at 2.22 to 2.76 Å [1 more O at 3.30 Å]", "Hg": "5 O (2 at 2.03 and 3 at 2.70 to 2.84 Å, the nearest two 175° apart) [1 more O at 2.98 Å]", "N": "3 O (1 at 1.25 and 2 at 1.26 Å)", "O1": "1 N at 1.25 Å and 2 Hg at 2.84 Å", "O2": "2 Hg at 2.03 Å and 2 Ag at 2.22 and 2.76 Å", "O3": "2 Hg at 2.03 Å (112° apart) and 1 Ag at 2.29 Å", "O4": "1 N at 1.26 Å, 1 Ag at 2.51 Å and 2 Hg at 2.70 and 2.79 Å"}, "shortest_distances_of_other_pairs_Å": {"Ag–Hg": 3.1, "Hg–Hg": 3.35, "Ag–Ag": 3.9}, "lowest_mixture_of_other_formulas": [{"formula": "AgNO3", "space_group": "Pbca", "share_of_atoms": 0.556, "formation_energy_eV_per_atom": -0.34, "structure_is_from": "the Materials Project"}, {"formula": "HgO", "space_group": "Pnma", "share_of_atoms": 0.444, "formation_energy_eV_per_atom": -0.448, "structure_is_from": "the Materials Project"}], "energy_above_that_mixture_meV_per_atom": -14}, "measured": ["Measured at an unlisted temperature: a = 6.201 Å, b = 6.701 Å and c = 12.675 Å (Zeitschrift für Naturforschung B 54, 1489, 1999; COD 7209337). The relaxed volume is 4.2% smaller. In the measured cell, the relaxed fractional coordinates put every atom within 0.25 Å of its measured place.", "Measured: volume 14.63 Å³/atom (diffraction)."], "structure": {"cell": {"a": 6.039, "b": 6.719, "c": 12.431}, "sites": [["Ag", "4c", 0.2857, 0.25, 0.1505], ["Hg", "8d", 0.2055, 0.4992, 0.3971], ["N", "4c", 0.2941, 0.25, 0.6445], ["O", "4c", 0.1671, 0.25, 0.7235], ["O", "4c", 0.3305, 0.25, 0.3276], ["O", "4c", 0.395, 0.25, 0.9744], ["O", "8d", 0.1412, 0.5891, 0.1036]], "relaxed_in": "r²SCAN+rVV10", "before_relaxation": {"source": "a measured one from the Crystallography Open Database", "space_group": "Pnma", "cell": {"a": 6.201, "b": 6.701, "c": 12.675}, "sites": [["Ag", "4c", 0.2472, 0.25, 0.1544], ["Hg", "8d", 0.198, 0.5, 0.4031], ["N", "4c", 0.3, 0.25, 0.6439], ["O", "4c", 0.18, 0.25, 0.7228], ["O", "4c", 0.3005, 0.25, 0.3296], ["O", "4c", 0.3931, 0.25, 0.9806], ["O", "8d", 0.1331, 0.592, 0.1051]]}}, "notes_on_the_results": {"notes": ["DFT reaches this structure both by itself and after a learned potential has taken the relaxation's first steps. No distortion of lower symmetry was looked for, except any that an order of spins or orbitals brings, so the crystal may be unstable against one.", "Through its 5 O, Ag shares edges with 4 Hg, and corners with 2 Ag (Ag–O–Ag 103°), 2 Hg and 2 N. Through its 5 O, Hg shares edges with 2 Ag and 2 Hg, and corners with 1 Ag, 1 Hg (Hg–O–Hg 111°) and 3 N. Through its 3 O, N shares corners with 2 Ag and 6 Hg.", "The strongest bonds, judged by their lengths, form layers, and the shortest contact between those is Hg–O at 2.70 Å.", "The relaxed crystal is itself among the listed phases, one from the Materials Project, and the Materials Project or the COD lists a sample in its space group.", "No lower state came from starting with parallel or opposed spins.", "The band gap is indirect, from a point near k = (0.29, 0.06, 0) to Γ. The least direct gap lies at Γ. Here k is in the reciprocal axes of the conventional cell."]}, "run_times": {"relaxation_and_ground_state": ["The learned potential PET-MAD, first guess at the structure, which DFT may not use (36 atoms): 15 s on 4 vCPUs (Intel Xeon).", "r²SCAN+rVV10 single point, 6 runs (36 atoms): from 11 s (18 k-points, spin-polarised) to 22 s (24 k-points, spin-polarised, light settings) on 16 vCPUs (AMD EPYC), summing to 1.7 min.", "r²SCAN+rVV10 single point, 2 runs (36 atoms, 24 k-points): 19 s (light settings) and 28 s on 4 vCPUs (AMD EPYC).", "r²SCAN+rVV10 relaxation, 3 runs (36 atoms): from 10 s (18 k-points, 2 steps) to 32 s (48 k-points, 8 steps) on 16 vCPUs (AMD EPYC), summing to 59 s.", "r²SCAN+rVV10 single point with band energies, 2 runs (36 atoms, 48 k-points): 13 s (bands at 11 k-points) and 33 s (bands at 87 k-points) on 16 vCPUs (AMD EPYC).", "r²SCAN+rVV10+SOC single point with band energies (36 atoms, 24 k-points, bands at 15 k-points): 47 s on 16 vCPUs (AMD EPYC).", "Together these used 72 vCPU-minutes."]}}